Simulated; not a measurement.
{"formula": "Na5Hf2F13", "space_group": "C2/m", "property": "electric field gradients and quadrupole couplings", "method": {"name": "r²SCAN", "program": "dft", "known_error": "In our tests on 74 crystals, 83 quadrupole couplings of various elements lay typically 10% from the measured ones, and within 25% four times in five, though small ones can be far off."}, "notes": ["The gradients are for atoms at rest. Vzz is the tensor's principal value of largest size. A coupling is the size of eQVzz/h, for the isotope's tabulated quadrupole moment Q (Stone, IAEA, INDC(NDS)-0833, 2021). A site's number counts its element's sites in the structure's order.", "Spin–orbit coupling is left out, which can move the gradients at and beside Hf. In our tests it moved some heavy elements' by next to nothing, and Bi's in Bi₂Se₃ by over half.", "The remaining notes are on the crystal's structure and ground state.", "The gap of a halide in r²SCAN is typically 25 to 35% too narrow, by our tests."], "values": {"sites": {"Na1": {"Vzz_1e21_V_per_m2": 1.11, "asymmetry": 0.22, "Vzz_axis": "at 86° to its shortest bond (to F)", "isotope": "23Na", "quadrupole_coupling_size_MHz": 2.79, "highest_NQR_line_MHz": 1.41}, "Na2": {"Vzz_1e21_V_per_m2": 0.95, "asymmetry": 0.05, "Vzz_axis": "at 78° to its shortest bond (to F)", "isotope": "23Na", "quadrupole_coupling_size_MHz": 2.39, "highest_NQR_line_MHz": 1.19}, "Na3": {"Vzz_1e21_V_per_m2": -0.32, "asymmetry": 0.78, "Vzz_axis": "at 33° to its shortest bond (to F)", "isotope": "23Na", "quadrupole_coupling_size_MHz": 0.812, "highest_NQR_line_MHz": 0.445}, "Hf": {"Vzz_1e21_V_per_m2": -8.86, "asymmetry": 0.4, "isotope": "177Hf", "quadrupole_coupling_size_MHz": 722, "highest_NQR_line_MHz": 152}, "F1": {"Vzz_1e21_V_per_m2": 9.69, "asymmetry": 0.2}, "F2": {"Vzz_1e21_V_per_m2": 4.48, "asymmetry": 0.67}, "F3": {"Vzz_1e21_V_per_m2": 5.05, "asymmetry": 0.38}, "F4": {"Vzz_1e21_V_per_m2": 4.48, "asymmetry": 0.67}}}, "structure": {"cell": {"a": 11.526, "b": 5.476, "c": 8.376, "beta": 97.25}, "sites": [["Na", "2a", 0, 0, 0], ["Na", "4i", 0.164, 0, 0.4278], ["Na", "4i", 0.2777, 0, 0.8456], ["Hf", "4i", 0.4268, 0, 0.2558], ["F", "2d", 0, 0.5, 0.5], ["F", "8j", 0.0619, 0.2618, 0.2498], ["F", "8j", 0.1337, 0.2741, 0.9303], ["F", "8j", 0.1814, 0.2624, 0.6429]], "relaxed_in": "r²SCAN", "starting_structure": "a measured one from the Crystallography Open Database"}, "ground_state": {"method": "r²SCAN", "program": "dft", "energy_above_hull_meV_per_atom": 0, "magnetic_order": "none"}, "run_times": {"this_property": ["r²SCAN single point with electric field gradients (20 atoms, 180 k-points): 9 s on 16 vCPUs (AMD EPYC)."]}}